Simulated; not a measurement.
{"formula": "Ag2GeS3", "space_group": "Cmc2_1", "property": "point defect", "of": {"defect": "F on S's site", "site": ["S", "8b", 0.1565, 0.1956, 0.3889]}, "method": {"name": "r²SCAN supercell at one k-point, searched from several starting structures in PBEsol, corrected for its size, and set against HSE06's band edges", "program": "VASP 6.6.1, with our DFT code for the band edges and the permittivity, and pydefect 0.10.1 for the correction", "known_error": "Twenty donors' levels were 0.15 eV from measured ones on average, but the seven deeper than 0.1 eV were 0.4 off and the worst 1.4; formation energies were 0.5 eV off for Schottky and Frenkel pairs, nearly all in halides, and a like calculation of neutral oxygen vacancies was 0.8 eV off."}, "notes": ["Only the nearest neighbours are listed, so longer bonds may be left out.", "The remaining notes are on the crystal's structure and ground state.", "r²SCAN puts Cu's and Ag's filled d levels too high, so such a compound's gap is typically 0.6 to 1.1 eV too narrow, and can close."], "caution": "The crystal's structure or ground state is in some doubt; see the notes after the results.", "structure": {"cell": {"a": 11.814, "b": 7.04, "c": 6.451}, "sites": [["Ag", "8b", 0.1549, 0.1475, 0], ["Ge", "4a", 0, 0.3407, 0.4713], ["S", "4a", 0, 0.3592, 0.8348], ["S", "8b", 0.1565, 0.1956, 0.3889]], "relaxed_in": "r²SCAN", "starting_structure": "a calculated one from the Materials Project"}, "values": {"host_band_gap_eV": 1.64, "stable_charges": [1, -1], "transition_levels": [{"charges": "+1/-1", "above_valence_band_eV": 1.26, "below_conduction_band_eV": 0.38}], "formation_energy_with_fermi_level_at_valence_band_top_eV": {"+1": -0.12, "-1": 2.39}, "formation_energy_with_fermi_level_in_mid_gap_eV": 0.69, "growth_for_these_energies": {"favours_the_defect": "most", "chemical_potentials_from_elements_at_0_K_eV": {"F": -3.25, "S": -0.56}, "in_equilibrium_with": ["elemental Ag", "solid Ag₁₀Ge₃S₁₁ (structure by analogy)", "solid Ge₃F₈ from the Materials Project"]}}, "ground_state": {"method": "r²SCAN", "program": "our DFT code", "energy_above_hull_meV_per_atom": 5, "magnetic_order": "none"}, "notes_on_the_results": {"notes": ["Charges from +1 to −1 were calculated, in a supercell of 48 atoms whose images lie 9.5 Å apart. There, at one mean-value k-point, away from Γ, VASP relaxed ten defect structures with PBEsol, and then, with r²SCAN, the best at each charge that the defect held. A relaxation stops, often at its first step in the second functional, once it is predicted to gain under 4 meV more in the first or 8 meV in the second, and that gain is counted. One that runs out of steps may have up to 50 meV left. The size correction (after Kumagai and Oba) uses a static permittivity of 9.7 to 11.6 by axis. Of two sites it is on the one that is lowest at a charge of +1, by 0.66 eV in PBEsol. Its other charges were started only there, and on another site its levels may differ.", "Aligned by the mean electrostatic potential, HSE06's valence-band top lies 0.50 eV below r²SCAN's, and its conduction-band bottom 0.20 eV above r²SCAN's, whose gap is 0.94 eV with the supercell's settings. Unless it is said below, a deep level stays put while those edges move, so its depth changes by that edge's shift.", "The level (+1/−1) takes more than one electron at once (negative U), and there the charge 0 lies 0.15 eV higher with its electron self-trapped (and its self-interaction taken out).", "At a charge of +1, it has 1 Ge at 1.77 Å, where S had 1 Ge at 2.18 Å and 3 Ag at 2.52 to 2.59 Å, and lies 0.6 Å off the site, and 2 Ag atoms have moved 0.7 Å away from the defect's site. At a charge of −1, it has 1 Ge at 1.95 Å and 2 Ag at 2.45 to 2.49 Å, where S had 1 Ge at 2.18 Å and 3 Ag at 2.52 to 2.59 Å, and lies 1.2 Å off the site, and one Ag atom has moved 0.7 Å away from the defect's site.", "The following capture's numbers are only for information, and aren't settled, since one of its two states is never stable. At a charge of 0 the defect can capture a hole from the valence-band top, which frees 1.41 eV. The atoms then move, by 9.1 amu^½ Å in mass-weighted distance, and give 0.73 eV to phonons, so the emission peaks at 0.68 eV. Of that relaxation, 0.08 eV is the correction for the cell's size, mostly for the ions' polarisation beyond it. The motion and its forces are only those within the cell. By the forces that set off that motion, the phonons' mean energy is 26 meV, and so the Huang–Rhys factor is 29. That makes the band 0.32 eV wide at half its height in the cold, and 0.48 eV at 300 K. The two states' parabolas cross 0.16 eV up, which is the classical barrier to capture without light. Any error in HSE06's gap passes into these energies. This capture is at the level (+1/0), 1.41 eV above the valence-band top and 0.23 eV below the conduction-band bottom. That isn't among the levels above, since the state at a charge of 0 misses being stable by 0.15 eV where it comes nearest. In that state the electron traps itself. 25% of its orbital is on one Ge, with 37% in all on three S nearby. The Ge's bond to F, of 1.77 Å, lengthens by 0.07 Å, and its 3 bonds to S, of 2.16 to 2.29 Å, lengthen by between 0.06 and 0.30 Å.", "With the Fermi level at the valence-band top, the formation energy is 1.28 eV at a charge of 0. By these runs that charge is never stable.", "F₂ is taken as no richer than at 1000 K and 1 bar, and all else is at 0 K. With the Fermi level less than 0.12 eV above the valence-band top its energy is below zero, so it would form until it had pushed the Fermi level back.", "The remaining notes are on the crystal's structure and ground state.", "The crystal lies 5 meV per atom above another structure of this formula, one from our own calculations in space group Cc."]}, "run_times": {"this_property": ["Our DFT code, r²SCAN single point (12 atoms, 36 k-points): 9 s on 4 vCPUs (AMD EPYC).", "Our DFT code, HSE06 single point with band energies (12 atoms, 64 k-points, bands at 1 k-point): 72 s on 16 vCPUs (AMD EPYC).", "Our DFT code, r²SCAN single point with band energies (12 atoms, 105 k-points, bands at 4 k-points): 18 s on 4 vCPUs (AMD EPYC).", "Our DFT code, r²SCAN DFPT Γ-point phonons, permittivity and Born charges with their ground state (12 atoms, 96 k-points, further k-points of its own for the field's response): 1.7 min on 16 vCPUs (AMD EPYC).", "pydefect, finite-size charge corrections, 12 runs: 2 s each on 4 vCPUs (Intel Xeon), summing to 24 s.", "Its runs, timed or not, include those on the perfect crystal, and any on an element, but not those behind its hull of competing phases."]}}